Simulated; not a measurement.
{"formula": "Ca4Ga2N", "space_group": "I4_1/amd", "property": "orbital make-up of the electronic states", "method": {"name": "r²SCAN, with Löwdin's projections of the states", "program": "our DFT code", "known_error": "In our tests on 61 crystals, our DFT code and VASP agreed within 0.05 eV on a centre and 1 point on a share nine times in ten, but another choice of orbitals often changes a share by 10 to 60% of itself, and typically moves a centre by 0.1 eV, or by 0.3 for an early metal's d and 0.7 for a metal's p."}, "notes": ["Our DFT code projects the states on free atoms' orbitals, made orthogonal by Löwdin's method, and our own script averages over energy, so counts and shares are approximate.", "A shell's centre is the mean energy of the middle 80% of its filled states, over all its element's atoms, and its marks are the means around their 10% and 90% points. Its count includes its share of the bonds, so a formally empty shell has one too.", "What a shell has below the lowest energy that is counted, as in the 2s bands of N, O and F, is left out, so its count can be short.", "Energies are from the Fermi level, and states are counted down to −12 eV, or −17 for Ga 4s. A shell may have gaps between its marks, so its centre is a mean and needn't be a level. Weight in a distant band can pull a mark far out, and the centre too.", "Densities of states are of both spins, and are converged to about 5%, except beside narrow peaks and in dips. Those at the Fermi level are averaged over about 0.1 eV, so beside a steep edge they take in its tail.", "The rest of the states lies in shells that aren't named, such as most elements' outer s, or in no orbital, as between the atoms. Most metals' empty p shells aren't projected on, so their neighbours' counts and shares take in part of that weight.", "The empty d shell of Ca is projected on for the shares, and not for the counts.", "The d shell of Ca is wide enough to take in part of the neighbours' states, so its weight at the Fermi level can be too high."], "structure": {"origin_choice": 2, "cell": {"a": 4.779, "c": 28.157}, "sites": [["Ca", "8e", 0, 0.25, 0.1243], ["Ca", "8e", 0, 0.25, 0.7917], ["Ga", "8e", 0, 0.25, 0.2819], ["N", "4a", 0, 0.75, 0.125]], "relaxed_in": "r²SCAN", "starting_structure": "a calculated one, made by putting other elements into a structure from the Materials Project or the Crystallography Open Database and relaxing it with the learned potential PET-OMat"}, "values": {"filled_shells": {"Ga 4s": {"electrons_per_atom": 1.5, "centre_eV": -5.6, "lower_mark_eV": -7.1, "upper_mark_eV": -3.2}, "Ga 4p": {"electrons_per_atom": 3.0, "centre_eV": -1.18, "lower_mark_eV": -4.0, "upper_mark_eV": -0.3}, "N 2p": {"electrons_per_atom": 4.9, "centre_eV": -2.29, "lower_mark_eV": -3.0, "upper_mark_eV": -1.4}}, "states_at_the_fermi_level_per_eV_per_atom": 0.29, "mean_states_per_eV_per_atom_in_ranges_from_the_fermi_level": {"−1.5 to 0 eV": 0.57, "−0.3 to 0 eV": 0.43, "0 to 0.3 eV": 0.22, "0 to 1.5 eV": 0.27}, "shares_at_the_fermi_level_percent": {"Ga 4p": 52, "Ca 3d": 41, "N 2p": 1, "Ga 4s": 1, "the rest": 5}, "states_at_the_fermi_level_per_eV_per_atom_of_its_element": {"Ca 3d": 0.2, "Ga 4s": 0.009, "Ga 4p": 0.53, "N 2p": 0.024}}, "ground_state": {"method": "r²SCAN", "program": "our DFT code", "energy_above_hull_meV_per_atom": 5, "magnetic_order": "none"}, "notes_on_the_results": {"notes": ["Within 1.5 eV of the Fermi level the density of states, per eV and atom and averaged over about 0.1 eV, is highest (0.69) at −0.70 eV. Within 1.5 eV of the Fermi level it is lowest (0.12) at +0.80 eV."]}, "run_times": {"this_property": ["Our DFT code, r²SCAN single point with density of states, 2 runs (14 atoms, 8×8×8 k-mesh, 14×14×14 k-mesh for the density of states): 45 to 47 s each on 16 vCPUs (AMD EPYC).", "Of these, the runs added for the analysis of the shells (methods run: r²SCAN) used 13 vCPU-minutes.", "Of these, the runs added for the analysis of the Fermi level (methods run: r²SCAN) used 12 vCPU-minutes.", "A calculation may also rest on runs that weren't added for it."]}}